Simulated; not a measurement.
{"formula": "BaBiSe2F", "space_group": "P4/nmm", "property": "refractive index and optical absorption", "method": {"name": "r²SCAN+rVV10 by independent particles, moved to HSE06's gap, without excitons, local fields, phonons or spin–orbit coupling", "program": "dft", "known_error": "In our test on PbTe, whose gap spin–orbit coupling nearly closes, this method falsely made it a solar cell of 28% efficiency."}, "notes": ["If p, d or f levels of Bi form a band edge, spin–orbit coupling mixes them, which can shrink the spread between polarisations.", "The onsets share the error of HSE06's gap. In our tests on 56 compounds of Tl, Pb or Bi, HSE06 without spin–orbit coupling missed the measured gap by 0.5 eV on average, and was usually too wide.", "Coordinates of k are in the reciprocal axes of the conventional cell.", "The remaining notes are on the crystal's structure and ground state.", "The ground state's two gaps alone don't show whether spin–orbit coupling has inverted the bands.", "Without spin–orbit coupling, the gap in r²SCAN+rVV10 of a compound of Pb, Bi or Po can be far wider than the real one, as it is in PbTe and Bi₂Te₃.", "With spin–orbit coupling a gap in r²SCAN+rVV10 is usually too narrow, unless the bands are inverted, so it needn't be nearer the real one than the gap without."], "caution": "Some of these results are doubtful; see the notes after them.", "structure": {"origin_choice": 2, "cell": {"a": 4.263, "c": 14.737}, "sites": [["Ba", "2c", 0.25, 0.25, 0.1048], ["Bi", "2c", 0.25, 0.25, 0.6254], ["Se", "2c", 0.25, 0.25, 0.3952], ["Se", "2c", 0.25, 0.25, 0.8023], ["F", "2a", 0.75, 0.25, 0]], "relaxed_in": "r²SCAN+rVV10", "starting_structure": "a calculated one, made by putting other elements into a structure from the Materials Project or the Crystallography Open Database and relaxing it with the learned potential PET-OMat"}, "values": {"refractive_index_at_long_wavelengths": 3.59, "electronic_permittivity": 12.9, "refractive_index_at_589_nm": 4.79, "refractive_index_at_589_nm_by_polarisation": {"across c": 5.48, "along c": 3.09}, "birefringence_at_long_wavelengths": 1.164, "birefringence_at_589_nm": 2.396, "abbe_number": null, "onset_of_direct_absorption_at_1_per_μm_eV": 1.05, "onset_above_band_gap_eV": 0.0, "onset_of_direct_absorption_at_10_per_μm_eV": 1.43, "direct_absorption_at_589_nm_per_μm": 51, "efficiency_of_an_ideal_solar_cell_0.5_μm_thick_by_direct_absorption_percent": 31.7}, "ground_state": {"method": "r²SCAN+rVV10", "program": "dft", "energy_above_hull_meV_per_atom": 26, "magnetic_order": "none"}, "notes_on_the_results": {"notes": ["Spin–orbit coupling takes much of HSE06's gap, so this spectrum, which lacks it, may be far from the real one.", "Every transition is moved up by 0.19 eV, which makes the least direct gap 1.05 eV, as in HSE06. That is also its band gap.", "The transition across r²SCAN+rVV10's least direct gap, at a point near k = (0.47, 0, 0), is allowed: its Kane energy 2|p|²/m is 1.47 eV, as a mean over polarisations (2.2 across c and 0.00 along c).", "Some polarisation reaches 1 per μm at 1.05 eV, and at 1.69 eV all of them do, a spread of 0.64 eV. By axis, it is first reached at 1.05 eV across c and 1.69 eV along c.", "Up to 8 eV, the mean ε₂, smoothed, has peaks of 25 at 2.2 eV, 11 at 4.5 eV, 5.2 at 6.4 eV and 5.3 at 7.3 eV.", "Light of 589 nm lies above the direct gap, so the index there is the real part of a complex one, which we haven't tested and which can change fast with the wavelength. The mean index doesn't rise from 656 nm to 486, where it is 3.80 and 1.90, so it has no Abbe number.", "Sunlight (AM1.5G) offers 45.8 mA/cm² above the band gap of 1.05 eV, of which a film 500 nm thick on a mirror, with no reflection at its front, absorbs 45.5. With only the radiative loss of a perfect absorber with that gap, a film's efficiency would be 31.7%.", "Spin–orbit coupling, which is left out, narrows the least direct gap by 0.52 eV, and may move the onsets by as much. A solar cell's efficiency could be far from this one.", "Spin–orbit coupling may invert these bands, which would make this spectrum's edge false."]}, "run_times": {"this_property": ["HSE06 single point with band energies (10 atoms, 98 k-points, bands at 3 k-points): 46 s on 16 vCPUs (AMD EPYC).", "r²SCAN+rVV10 single point with independent-particle optics, 2 runs (10 atoms, 128 k-points): 25 s (1 k-point for the optics, 26 empty bands) and 8.8 min (59 empty bands) on 4 vCPUs (AMD EPYC).", "Together these used 49 vCPU-minutes."]}}